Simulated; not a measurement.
{"formula": "Cd(SH)I", "space_group": "Pmn2_1", "property": "refractive index and optical absorption", "method": {"name": "r²SCAN+rVV10 by independent particles, moved to HSE06's gap, without excitons, local fields, phonons or spin–orbit coupling", "program": "dft", "known_error": "In our tests on 54 crystals with direct gaps over 1.2 eV, it missed the refractive index measured below the gap by 3% on average, while Abbe numbers were about a quarter too high, and absorption near the edge was often only half the measured."}, "notes": ["If p, d or f levels of I form a band edge, spin–orbit coupling mixes them, which can brighten a weak or forbidden transition, though not one that parity forbids, and can shrink the spread between polarisations.", "The onsets share the error of HSE06's gap. In our tests on 150 semiconductors to which it gave 1 to 4 eV, HSE06 missed the measured gap by 0.3 eV on average, and was up to about 1 eV too narrow in ionic ones.", "The remaining notes are on the crystal's structure and ground state.", "The gap in r²SCAN+rVV10 is typically 20 to 30% too narrow, by our tests.", "With spin–orbit coupling a gap in r²SCAN+rVV10 is usually too narrow, so it needn't be nearer the real one than the gap without."], "caution": "Some of these results are doubtful; see the notes after them.", "structure": {"cell": {"a": 4.131, "b": 6.984, "c": 6.511}, "sites": [["Cd", "2a", 0, 0.2041, 0], ["H", "2a", 0, 0.7701, 0.1425], ["S", "2a", 0, 0.918, 0.277], ["I", "2a", 0, 0.5975, 0.7585]], "relaxed_in": "r²SCAN+rVV10", "starting_structure": "a calculated one, made by putting other elements into a structure from the Materials Project or the Crystallography Open Database and relaxing it with the learned potential PET-OMat"}, "values": {"refractive_index_at_long_wavelengths": 2.27, "electronic_permittivity": 5.17, "refractive_index_at_589_nm": 2.41, "refractive_index_at_589_nm_by_polarisation": {"along a": 2.4, "along b": 2.37, "along c": 2.46}, "birefringence_at_long_wavelengths": 0.058, "birefringence_at_589_nm": 0.085, "abbe_number": null, "onset_of_direct_absorption_at_1_per_μm_eV": 2.66, "onset_above_band_gap_eV": 0.34, "onset_of_direct_absorption_at_10_per_μm_eV": 3.61, "direct_absorption_at_589_nm_per_μm": 0, "efficiency_of_an_ideal_solar_cell_0.5_μm_thick_by_direct_absorption_percent": 8.5}, "ground_state": {"method": "r²SCAN+rVV10", "program": "dft", "energy_above_hull_meV_per_atom": 6, "magnetic_order": "none"}, "notes_on_the_results": {"notes": ["Every transition is moved up by 0.44 eV, which makes the least direct gap 2.48 eV, as in HSE06. The band gap in HSE06 is 2.32 eV, and without phonons nothing is absorbed between the two.", "The transition across r²SCAN+rVV10's least direct gap, at Γ, is weak: its Kane energy 2|p|²/m is 0.74 eV, as a mean over polarisations (2.2 along a, 0.00 along b and 0.00 along c). The first transition at that point whose mean Kane energy is 1 eV or more lies 0.16 eV higher.", "Some polarisation reaches 1 per μm at 2.52 eV, and at 3.28 eV all of them do, a spread of 0.76 eV. By axis, it is first reached at 2.52 eV along a, 3.28 eV along b and 2.65 eV along c.", "Up to 9 eV, the mean ε₂, smoothed by 0.1 eV, has peaks of 5.1 at 4.5 eV and 9.3 at 6.1 eV.", "The mean index rises by 0.1409 from 656 to 486 nm, for an Abbe number of 10.0, which doesn't count, since the crystal absorbs at or near those wavelengths.", "Sunlight (AM1.5G) offers 8.6 mA/cm² above the band gap of 2.32 eV, of which a film 500 nm thick on a mirror, with no reflection at its front, absorbs 4.6 by direct transitions. With only the radiative loss of a perfect absorber with that gap, a film's efficiency would be 8.5%.", "Spin–orbit coupling, which is left out, narrows the least direct gap by 0.24 eV, and may move the onsets by as much.", "The remaining notes are on the crystal's structure and ground state.", "The crystal's strongest bonds, judged by their lengths, formed layers before its relaxation, and now form a three-dimensional network."]}, "run_times": {"this_property": ["HSE06 single point with band energies (8 atoms, 54 k-points, bands at 6 k-points): 9 s on 16 vCPUs (AMD EPYC).", "r²SCAN+rVV10 single point with independent-particle optics (8 atoms, 90 k-points, 45-point k-mesh for the optics, 80 bands, k·p interpolation between the k-points): 39 s on 4 vCPUs (Intel Xeon).", "r²SCAN+rVV10 single point with independent-particle optics (8 atoms, 90 k-points, 1 k-point for the optics, 15 empty bands): 25 s on 4 vCPUs (Intel Xeon).", "Together these used 6.7 vCPU-minutes."]}}